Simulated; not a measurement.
{"formula": "Cs3PSe4", "space_group": "Pnma", "property": "Bader charges", "method": {"name": "r²SCAN+rVV10, with Bader's analysis of the density", "program": "our DFT code", "known_error": "In our tests on over 100 crystals, our DFT code's and VASP's mean charges of an element differed by 0.01 e in the median, and by about 0.3 e at most, in perchlorates, where our DFT code's match a calculation with all the electrons."}, "notes": ["A Bader charge is not an oxidation state: in a salt it's usually smaller, and in an alloy it also counts how the atoms share the space.", "Our own script averages the atoms' charges, and gives any maximum of the density on a bond between two like atoms of a non-metal or metalloid to those atoms.", "The remaining notes are on the crystal's structure and ground state.", "The gap in r²SCAN+rVV10 is typically 20 to 30% too narrow, by our tests."], "structure": {"cell": {"a": 9.922, "b": 11.916, "c": 9.902}, "sites": [["Cs", "4c", 0.1582, 0.25, 0.0981], ["Cs", "8d", 0.0336, 0.5381, 0.2967], ["P", "4c", 0.2246, 0.25, 0.5243], ["Se", "4c", 0.0182, 0.25, 0.4374], ["Se", "4c", 0.2158, 0.25, 0.7468], ["Se", "8d", 0.1703, 0.5967, 0.9561]], "relaxed_in": "r²SCAN+rVV10", "starting_structure": "a calculated one from the Materials Project"}, "values": {"mean_charges_e": {"Cs": 0.79, "P": 0.57, "Se": -0.74}, "mean_basin_volumes_Å3": {"Cs": 39.0, "P": 14.7, "Se": 40.1}}, "ground_state": {"method": "r²SCAN+rVV10", "program": "our DFT code", "energy_above_hull_meV_per_atom": 0, "magnetic_order": "none"}, "run_times": {"this_property": ["Our DFT code, r²SCAN+rVV10 single point with Bader charges (32 atoms, 36 k-points): 33 s on 16 vCPUs (AMD EPYC)."]}}